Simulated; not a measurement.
{"formula": "Hf3Al3C5", "space_group": "P6_3/mmc", "property": "Raman spectrum", "method": {"name": "harmonic modes at Γ, from force constants by perturbation theory in r²SCAN", "program": "The DFT code, with our own scripts for the modes and their symmetries", "known_error": "In our tests on 8 metals, half of 23 measured Raman lines were met within 2.1%, but three were 13 to 15% off."}, "notes": ["Only a few kinds of bond are examined in naming a mode's motion, so it may also stretch others.", "The lines' areas aren't calculated.", "The k-points can move a metal's low modes far: in our tests a denser mesh raised one by half in one metal, and made a large imaginary one real in another.", "Wavevectors q are in the reciprocal axes of the conventional cell.", "The values leave out spin–orbit coupling."], "caution": "Some of these results are doubtful; see the notes after them.", "values": {"lines_allowed_by_symmetry": 14, "strongest_line_cm-1": null, "strongest_line_percent_of_area": null, "strongest_line_efficiency_1e-9_per_cm_per_sr": null, "total_efficiency_1e-9_per_cm_per_sr": null, "lines": [{"frequency_cm-1": 71, "symmetry": "E2g", "kinetic_energy_and_motion": "Hf 69%, Al 21%"}, {"frequency_cm-1": 90, "symmetry": "E1g", "kinetic_energy_and_motion": "Hf 94%"}, {"frequency_cm-1": 144, "symmetry": "E2g", "kinetic_energy_and_motion": "Al 52%, Hf 29%, C 19%"}, {"frequency_cm-1": 148, "symmetry": "A1g", "kinetic_energy_and_motion": "Hf 91%"}, {"frequency_cm-1": 239, "symmetry": "E1g", "kinetic_energy_and_motion": "Al 73%, C 23%"}, {"frequency_cm-1": 282, "symmetry": "E2g", "kinetic_energy_and_motion": "Al 74%, C 25%"}, {"frequency_cm-1": 399, "symmetry": "A1g", "kinetic_energy_and_motion": "Al 66%, C 26%"}, {"frequency_cm-1": 548, "symmetry": "E1g", "kinetic_energy_and_motion": "C 93%"}, {"frequency_cm-1": 548, "symmetry": "E2g", "kinetic_energy_and_motion": "C 93%"}, {"frequency_cm-1": 606, "symmetry": "E1g", "kinetic_energy_and_motion": "C 81%, Al 19%; stretches Al–C"}, {"frequency_cm-1": 607, "symmetry": "E2g", "kinetic_energy_and_motion": "C 81%, Al 19%; stretches Al–C"}, {"frequency_cm-1": 636, "symmetry": "A1g", "kinetic_energy_and_motion": "C 80%, Al 19%"}, {"frequency_cm-1": 657, "symmetry": "A1g", "kinetic_energy_and_motion": "C 89%"}, {"frequency_cm-1": 821, "symmetry": "E2g", "kinetic_energy_and_motion": "C 72%, Al 28%; stretches Al–C"}], "optical_modes_by_where_symmetry_allows_them": {"Raman": "4A1g + 4E1g + 6E2g", "infrared": "6A2u + 6E1u", "neither Raman nor infrared": "6B1g + 5B2u + 5E2u"}}, "structure": {"cell": {"a": 3.319, "c": 27.392}, "sites": [["Hf", "2a", 0, 0, 0], ["Hf", "4f", "1/3", "2/3", 0.5944], ["Al", "2b", 0, 0, 0.25], ["Al", "4f", "1/3", "2/3", 0.1765], ["C", "2c", "1/3", "2/3", 0.25], ["C", "4e", 0, 0, 0.151], ["C", "4f", "1/3", "2/3", 0.0497]], "relaxed_in": "r²SCAN", "starting_structure": "a calculated one from the Materials Project"}, "ground_state": {"method": "r²SCAN", "program": "dft", "energy_above_hull_meV_per_atom": 0, "magnetic_order": "none"}, "notes_on_the_results": {"notes": ["In r²SCAN the crystal has no gap, so any laser would be in resonance.", "Its harmonic spectrum, by frozen waves, has a mode of 56i cm⁻¹ at q = (1/4, 1/4, 0), so the crystal may distort at 0 K, and all of this is for the undistorted structure."]}, "run_times": {"this_property": ["r²SCAN DFPT Γ-point phonons with their ground state (22 atoms, 450 k-points): 38 min on 16 vCPUs (AMD EPYC)."]}}